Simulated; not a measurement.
{"formula": "Rb2SnI6", "space_group": "Fm-3m", "property": "relaxed structure and formation energy", "method": {"name": "r²SCAN+rVV10", "program": "dft", "known_error": "On compounds with a large volume per atom in our tests, it missed measured formation enthalpies by 0.06 eV per atom and volumes by 1.7% on average. Its competing phases and elements may have used one too. Put on one zero, their energies agreed within 0.13 meV per atom in nine of ten, but about one magnetic run in fifty ended in another state."}, "notes": ["A learned potential took the relaxation's first steps, and DFT finished it. No distortion of lower symmetry was looked for, except any that an order of spins or orbitals brings, so the crystal may be unstable against one.", "The values with spin–orbit coupling rest on a further run, with no atom moved. All the others leave it out.", "The hull is built from a list of measured and predicted phases of these elements, in the same method. Most of those were relaxed by a learned potential and then loosely by DFT, which in a few left the potential's cell as it was.", "The formation energy is relative to bcc Rb, grey Sn and solid I₂.", "A real form can lie above another if it is made at high pressure or temperature. DFT can also misrank two forms, as r²SCAN puts rutile above anatase, and hcp Co above bcc.", "Its two gaps alone don't show whether spin–orbit coupling has inverted the bands."], "caution": "Some of these results are doubtful; see the notes after them.", "structure": {"cell": {"a": 11.505}, "sites": [["Rb", "8c", 0.25, 0.25, 0.25], ["Sn", "4a", 0, 0, 0], ["I", "24e", 0.2489, 0, 0]], "relaxed_in": "r²SCAN+rVV10", "before_relaxation": {"source": "a measured one from the Crystallography Open Database", "space_group": "Fm-3m", "cell": {"a": 11.6}, "sites": [["Rb", "8c", 0.25, 0.25, 0.25], ["Sn", "4a", 0, 0, 0], ["I", "24e", 0.245, 0, 0]]}}, "values": {"formation_energy_eV_per_atom": -1.005, "energy_above_hull_meV_per_atom": 11, "cohesive_energy_eV_per_atom": 2.54, "band_gap_eV": 0.18, "gap_is_direct": true, "least_direct_gap_eV": 0.18, "density_g_per_cm3": 4.58, "volume_Å3_per_atom": 42.3, "magnetic_order": "none", "formation_energy_with_spin_orbit_eV_per_atom": -0.999, "band_gap_with_spin_orbit_eV": 0.11, "least_direct_gap_with_spin_orbit_eV": 0.11, "dimensions_of_bonding": 3, "is_polar": false, "nearest_neighbours_Å": {"Sn–I": 2.86, "Rb–I": 4.07}, "neighbours": {"Rb": "12 I at 4.07 Å [RbI₁₂ cuboctahedron]", "Sn": "6 I at 2.86 Å [SnI₆ octahedron]", "I": "1 Sn at 2.86 Å and 4 Rb at 4.07 Å"}, "lowest_mixture_of_other_formulas": [{"formula": "SnI4", "space_group": "Pa-3", "share_of_atoms": 0.556, "formation_energy_eV_per_atom": -0.404, "structure_is_from": "the Materials Project"}, {"formula": "RbI", "space_group": "Fm-3m", "share_of_atoms": 0.444, "formation_energy_eV_per_atom": -1.71, "structure_is_from": "the Materials Project"}], "energy_above_that_mixture_meV_per_atom": -20}, "measured": ["Measured at an unlisted temperature: a = 11.600 Å (Werker, Recueil des Travaux Chimiques des Pays-Bas et de la Belgique 58, 257, 1939; COD 1010052). Cells that old were often given in kX units, and so may be 0.2% too short. The relaxed volume is 2.4% smaller. In the measured cell, the relaxed fractional coordinates put every atom within 0.05 Å of its measured place.", "Measured: volume 43.36 Å³/atom (diffraction)."], "notes_on_the_results": {"notes": ["With a gap as narrow as this crystal's, r²SCAN+rVV10 can put the wrong valley lowest, as it does in Ge.", "The crystal lies 11 meV per atom above another structure of this formula, one from Alexandria in space group P2_1/c. That structure has a formation energy of −1.016 eV per atom and 42.4 Å³ per atom, and is listed with 18 atoms in its primitive cell. On its own mesh of k-points, that structure's gap is 0.9 eV in r²SCAN+rVV10 (a full calculation, which looks between those k-points, may find it up to 1 eV narrower, or closed).", "The relaxed crystal is itself among the listed phases, one from the Materials Project, and the Materials Project or the COD lists a sample in its space group.", "No moments survive from a start with parallel spins.", "The band gap is direct, at Γ.", "In r²SCAN+rVV10, a gap as narrow as this crystal's is often half the real one, or less."]}, "run_times": {"relaxation_and_ground_state": ["r²SCAN+rVV10 single point, 4 runs (9 atoms, 3×3×3 k-mesh): from 6 s (light settings) to 9 s (spin-polarised, light settings) on 4 vCPUs, summing to 30 s.", "r²SCAN+rVV10 relaxation (9 atoms, 4×4×4 k-mesh, 5 steps): 24 s on 4 vCPUs (Intel Xeon).", "r²SCAN+rVV10 relaxation (9 atoms, 5×5×5 k-mesh, 2 steps): 6 s on 16 vCPUs (AMD EPYC).", "r²SCAN+rVV10 single point with band energies, 2 runs (9 atoms, 4×4×4 k-mesh): 12 s (bands at 32 k-points) and 12 s (bands at 2 k-points) on 4 vCPUs (Intel Xeon).", "r²SCAN+rVV10+SOC single point with band energies, 2 runs (9 atoms, 3×3×3 k-mesh): 9 s (bands at 6 k-points) and 9 s (with a search for the band edges over many further k-points) on 16 vCPUs (AMD EPYC).", "Together these used 12 vCPU-minutes."]}}